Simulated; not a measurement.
{"formula": "NdPt2", "space_group": "Fd-3m", "property": "relaxed structure and ground state", "method": {"name": "AM05", "program": "VASP 6.6.1", "in_general": "The crystal is relaxed with density functional theory in VASP, a plane-wave PAW code, using AM05, a GGA functional, with spin. DFT starts from a learned potential's guess (PET-MAD or PET-OMat) where that lies near the starting structure, and from the starting structure too where the guess goes far. A few collinear magnetic orders are tried wherever a moment survives, and the relaxation keeps the starting symmetry unless such an order lowers it. All this is at 0 K, for perfectly ordered crystals, without zero-point energy, spin–orbit coupling, a Hubbard U or long-range dispersion forces. VASP gives the energies, forces and stresses, and our own optimiser moves the atoms and the cell, with the stress corrected for the finite cutoff.", "caveats": ["Holding 4f in the core can leave false steps in formation energy against La and Lu, which keep it in the valence. We haven't measured them in AM05. A frozen 4f shell overstates the lanthanides' contraction. In our r²SCAN tests against measured cells, insulators' volumes were typically 2% too large with Pr or Nd and 1 to 2% too small with Dy to Tm, against 0.5% too large with Y, La or Lu.", "Our PAW files hold the 4f electrons of Nd in the core, as those of a trivalent ion, so its 4f moments and levels are left out unless a method treats that shell by name."]}, "notes": ["Nd is calculated as trivalent, with its 4f electrons held in the core, so their moment and levels are left out.", "Holding 4f in the core can leave false steps in formation energy against La and Lu, which keep it in the valence. We haven't measured them in AM05. A frozen 4f shell overstates the lanthanides' contraction. In our r²SCAN tests against measured cells, insulators' volumes were typically 2% too large with Pr or Nd and 1 to 2% too small with Dy to Tm, against 0.5% too large with Y, La or Lu."], "values": {"volume_Å3_per_atom": 18.88, "density_g_per_cm3": 15.67, "formation_energy_eV_per_atom": -1.032, "band_gap_eV": 0.0, "magnetic_order_without_4f_moments": "none"}, "structure": {"origin_choice": 2, "cell": {"a": 7.681}, "sites": [["Nd", "8a", 0.125, 0.125, 0.125], ["Pt", "16d", 0.5, 0.5, 0.5]], "relaxed_in": "AM05", "starting_structure": "a measured one from the Crystallography Open Database", "before_relaxation": {"space_group": "Fd-3m", "origin_choice": 2, "cell": {"a": 7.694}, "sites": [["Nd", "8a", 0.125, 0.125, 0.125], ["Pt", "16d", 0.5, 0.5, 0.5]]}}, "measured": ["Measured at an unlisted temperature: a = 7.694 Å (Compton and Matthias, Acta Crystallographica 12, 651, 1959; COD 2310887). The relaxed volume is 0.5% smaller."], "notes_on_the_results": {"notes": ["Relaxed NdPt₂: space group Fd-3m, 6 atoms in the primitive cell, 18.88 Å³ per atom, 15.67 g/cm³", "Neighbours: Nd has 12 Pt at 3.18 Å and 4 Nd at 3.33 Å. Pt has 6 Pt at 2.72 Å and 6 Nd at 3.18 Å [icosahedron].", "Formation energy: −1.032 eV per atom, from double hcp Nd (space group P6_3/mmc) and fcc Pt (space group Fm-3m).", "Magnetism: no moments. No lower state came from starting with parallel spins. Nd's 4f moment is left out, since its 4f electrons are held in the core.", "Band gap (AM05): none, so it is a metal. The density of states at the Fermi level, averaged over about 0.1 eV, is 0.30 per eV per atom."]}, "run_times": {"this_calculation": ["The learned potential PET-OMat, first guess at the structure, which DFT may not use (6 atoms): 8 s on 4 vCPUs (Intel Xeon).", "VASP, AM05 single point, 4 runs (6 atoms): from 15 s (4×4×4 k-mesh, spin-polarised, light settings) to 36 s (6×6×6 k-mesh, spin-polarised, light settings) on 16 vCPUs, summing to 93 s.", "The learned potential PET-OMat, finite-difference Hessian to precondition DFT's relaxation (6 atoms): 12 s on 4 vCPUs (AMD EPYC).", "VASP, AM05 relaxation (6 atoms, 6×6×6 k-mesh, 3 steps): 71 s on 16 vCPUs (AMD EPYC).", "VASP, AM05 single point with band energies (6 atoms, 7×7×7 k-mesh, bands at 45 k-points): 51 s on 16 vCPUs (AMD EPYC).", "Together these used 59 vCPU-minutes."]}}